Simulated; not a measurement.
{"formula": "V3AsSe3", "space_group": "P6_3/m", "property": "band gap", "method": {"name": "HSE06, without phonons or spin–orbit coupling", "program": "dft", "known_error": "In our tests HSE06 left no gap in two magnets that are measured to have one of about 1 eV or more."}, "notes": ["The calculation keeps the crystal's symmetry, so it could miss a gap that needs orbitals or charges to order, or atoms to pair.", "The remaining notes are on the crystal's structure and ground state.", "r²SCAN can give a metal moments that are too large, or that the real one lacks, and can choose the wrong order.", "r²SCAN's large moments on V made several metals' volumes over 5% too large in our tests."], "caution": "Some of these results are doubtful; see the notes after them.", "structure": {"cell": {"a": 9.663, "c": 3.551}, "sites": [["V", "6h", 0.4939, 0.1334, 0.25], ["As", "2c", "1/3", "2/3", 0.25], ["Se", "6h", 0.3486, 0.3028, 0.25]], "relaxed_in": "r²SCAN", "starting_structure": "a guess, made by putting other elements into a structure that a learned potential had relaxed, and scaling its cell"}, "values": {"band_gap_eV": 0.0}, "ground_state": {"method": "r²SCAN", "program": "dft", "energy_above_hull_meV_per_atom": 59, "band_gap_eV": 0.0, "magnetic_order": "antiferromagnetic"}, "notes_on_the_results": {"notes": ["HSE06's state is the lower of two that were found with the d or f orbitals filled differently, by 6 meV per atom.", "The remaining notes are on the crystal's structure and ground state.", "A non-collinear magnetic order, of which none was calculated, is likely to be lower.", "In its magnetic order, a distortion strains the crystal by up to 0.8% and shifts atoms by up to 0.05 Å, which is averaged out in the structure that is given."]}, "run_times": {"this_property": ["HSE06 single point with band energies, 2 runs (28 atoms, 24 k-points, bands at 11 k-points, spin-polarised): 5.3 to 5.6 min each on 32 vCPUs.", "PBEsol+U single point, 8 runs (28 atoms, 8 k-points, spin-polarised): 23 to 67 s each on 4 vCPUs (AMD EPYC), summing to 4.7 min.", "PBEsol+U search for the lowest filling of the orbitals (28 atoms, 8 k-points, spin-polarised, light settings): 4.2 min on 16 vCPUs (AMD EPYC).", "Together these used 7.2 vCPU-hours."]}}